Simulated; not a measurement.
{"formula": "CuV2S4", "space_group": "Fd-3m", "property": "sound speeds, the Debye temperature, and rough estimates of the thermal conductivity", "method": {"name": "Christoffel's equation for sound, starting from the crystal as relaxed in rVV10", "program": "VASP 6.6.1", "run_in": "rVV10", "by_quantity": ["Debye temperature, longitudinal speed of sound, transverse speed of sound: rVV10, from the elastic constants"], "in_general": "The elastic constants, from strained cells in the ground state's own method, give the speeds and the Debye temperature. Cahill's model gives the conductivity of a glass, and Slack's formula a rough one for the crystal, with no scattering calculated and the anharmonicity guessed from Poisson's ratio. In our test on 51 measured crystals, with r²SCAN's elastic constants, Slack's was typically off by a factor of 2.6, either way. The ground state's own program gives the stresses. Our own scripts fit the elastic constants to them, and apply the published formulas.", "caveats": ["The ground state's runs didn't search the filling of the open d or f shell, so a state of lower energy, perhaps with a gap, may have been missed."]}, "structure": {"origin_choice": 2, "cell": {"a": 9.907}, "sites": [["Cu", "8a", 0.125, 0.125, 0.125], ["V", "16d", 0.5, 0.5, 0.5], ["S", "32e", 0.2559, 0.2559, 0.2559]], "relaxed_in": "rVV10", "starting_structure": "a calculated one from the Materials Project"}, "values": {"longitudinal_sound_speed_of_a_polycrystal_in_km/s": 5.88, "shear_sound_speed_of_a_polycrystal_in_km/s": 2.91, "Debye_mean_of_the_sound_speeds_in_km/s": 3.26, "highest_sound_speed_in_any_direction_in_km/s": 5.92, "lowest_sound_speed_in_any_direction_in_km/s": 2.83, "acoustic_impedance_of_a_polycrystal_in_MRayl": 23.6, "Debye_temperature_from_the_elastic_constants_in_K": 375, "least_lattice_thermal_conductivity_at_300_K_by_Cahill's_model_in_W/(m_K)": 0.86, "lattice_thermal_conductivity_at_300_K_by_Slack's_formula_in_W/(m_K)": null}, "notes_on_the_results": {"notes": ["Sound, from the elastic constants by VASP's rVV10: in a polycrystal 5.88 km/s lengthwise and 2.91 in shear, from a bulk modulus of 93.6 GPa, a shear modulus of 33.9 GPa and a density of 4.01 g/cm³. Its acoustic impedance is 23.6 MRayl.", "The three waves' speeds in km/s are 5.83, 2.96 and 2.96 along a. Over all directions they range from 2.83 to 5.92.", "Debye temperature: 375 K, from a mean speed of 3.26 km/s, which is over the single crystal's directions and weights the slowest waves most.", "Cahill's model gives 0.86 W/(m K) at 300 K for the conductivity that its lattice would have as a glass, which is roughly the least that it could have.", "In rVV10 it is a metal, whose electrons carry and scatter heat, so Slack's estimate is left out."]}, "run_times": {"this_calculation": ["The learned potential PET-OMat, finite-difference Hessian to precondition DFT's relaxation, 5 runs (14 atoms): 9 to 10 s each on 4 vCPUs (Intel Xeon), summing to 48 s.", "VASP, rVV10 relaxation in a fixed cell for the elastic constants, 5 runs (14 atoms, 9×9×9 k-mesh, spin-polarised): from 21 min (2 steps) to 1.8 h (3 steps) on 16 vCPUs, summing to 5.0 h.", "Together these used 80 vCPU-hours."]}}